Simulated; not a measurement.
{"what": "The passage of one Ni atom through graphene with a divacancy rebuilt as three pentagons and three heptagons.", "series": ["Metals through graphene with a divacancy rebuilt as three pentagons and three heptagons (the metal changes)", "Ni through openings in graphene (the opening changes)"], "method": "Plane-wave PAW DFT in our DFT code, with a smooth cutoff about 480 eV, Gaussian smearing of 0.05 eV, a dipole correction and a search for lower electronic states at each minimum and top. Structures, and every value that names no other method, are from r²SCAN+rVV10 on a shifted 2×2 k-mesh, at its own lattice constant. The values of HSE06+rVV10, rev-vdW-DF2, RPBE are single points at those structures, and not their own minima or saddles. HSE06's rVV10 has our DFT code's own fitted damping. RPBE has no dispersion. Each value under energies includes the change that r²SCAN+rVV10 gave on a shifted 4×4 k-mesh. The periodic cell is neutral, with one guest, and the sheet free-standing, with no substrate, metal film or field. Energies are static, with no zero-point or thermal terms, and with collinear spin and no spin–orbit coupling.", "search": "The learned potential PET-MAD-S 1.6 proposed the structures: it dropped the atom on up to ten spots of each face (or of one, where they're alike) and put it at 16 random places in the sheet, all within 2.3 Å of the defect's middle, and relaxed 3 ways through, of which 1 had its minima relaxed in DFT. The minima and tops given here were then relaxed in r²SCAN+rVV10, with every atom free and the cell fixed, the tops by a climbing elastic band. The atom was also dropped into the widest channel in r²SCAN+rVV10 itself. The path is the lowest over all those hops, which may be joined through copies by symmetry. Hops that looked far lower than the highest weren't climbed. No path was tried on which the atom stays behind in place of one of the sheet's, so a lower route may exist.", "lab_check": "The barriers are unchecked, as we found no measured one for a metal's passage through a known opening. Against related measurements, mostly on supported sheets or bulk crystals, r²SCAN+rVV10 missed two of our marks. Taking a top under the free atom's energy plus 0.3 eV as passable, it gave 4 of 5 reported outcomes (3 of them inferred with DFT's help), but not the only one that was blocked, Au at bilayer silica. For K on graphene it gave a binding 46% (0.46 eV) stronger, and a height just over 7% lower, than those on graphite, against marks of 25% and 7%. It met our marks on 6 bond lengths in graphene's holes (1.2% off on average; 4 are EXAFS fits of N-doped carbon powders) and on adatoms' sites and magnetism (5 of 6 right, but not Co's site).", "known_errors": "The search can miss a lower path or minimum. A second one, with other random starts and twice the effort, moved 5 of 58 random cases' barriers by over 0.1 eV: one down by 0.4 eV (53%), and four up by 8 to 14%. Another learned potential led DFT to a barrier over 0.1 eV lower in 2 of 27 (by 4 to 5%), and to such a deeper minimum in 1 of 28 (by 7% of its binding). Cells about twice as large moved 10 barriers by 0.05 eV on average (1.5% of their mean, but 45% of the smallest), and their binding energies by up to 7%, though the cases that depend most on the k-mesh weren't among them. In 4 cases VASP, on the same structures, differed by up to 0.02 eV in the barrier (at most 8%) and up to 0.13 eV in the binding energy (29% of that one).", "definitions": "A minimum counts if the guest has pulled none of the sheet's atoms from its place and lies within 3.1 Å of the defect's axis, or else only where no other was found. A landing is the lowest such one that an atom dropped from that side relaxed into, which can lie within the sheet, or at which the proposed paths stopped at over 0.5 Å from the middle on that side, if the way from there has the same top. A barrier is the path's top over that landing, so it leaves out the energy to get away again afterwards. The binding energy is the free atom's and the empty sheet's, less that of the deepest minimum that counts, which needn't lie on the path. A height is over the sheet's middle plane, as that lies about the atom. The solid metal is fcc Ni.", "empty_sheet": {"cell": "C70", "unstrained_lattice_constant_A": 2.455, "faces_are_alike": true, "widest_straight_channel_radius_to_the_nuclei_A": 1.59, "buckling_A": 0.01, "cell_moment_muB": {"r²SCAN+rVV10": 0.0, "HSE06+rVV10": 0.0, "rev-vdW-DF2": 0.0, "RPBE": 0.0}, "about_the_moments": "On the finer k-mesh r²SCAN+rVV10 gives the cell 0.71 μB, so these moments, and the splitting of any levels, come partly from the coarser one.", "work_function_of_the_upper_face_eV": 4.74, "about": "This is the lowest form that was found from starts near the plain cut. One whose atoms have hopped to other sites could be lower."}, "free_atom_moment_muB": {"r²SCAN+rVV10": 2.0, "HSE06+rVV10": 2.0, "rev-vdW-DF2": 2.0, "RPBE": 2.0}, "energies": {"barrier_from_above_eV": {"r²SCAN+rVV10": 2.1, "HSE06+rVV10": 2.89, "rev-vdW-DF2": 2.45, "RPBE": 2.94}, "binding_energy_eV": {"r²SCAN+rVV10": 2.23, "HSE06+rVV10": 1.98, "rev-vdW-DF2": 2.39, "RPBE": 1.73}, "top_over_the_free_atom_eV": {"r²SCAN+rVV10": -0.13, "HSE06+rVV10": 0.9, "rev-vdW-DF2": 0.06, "RPBE": 1.21}, "deepest_minimum_over_the_solid_metal_eV": {"r²SCAN+rVV10": 2.62}, "top_over_the_solid_metal_eV": {"r²SCAN+rVV10": 4.72}, "deepest_minimum_over_an_adatom_on_the_perfect_sheet_eV": {"r²SCAN+rVV10": -1.04, "HSE06+rVV10": -1.42, "rev-vdW-DF2": -0.88, "RPBE": -0.98}, "top_over_an_adatom_on_the_perfect_sheet_eV": {"r²SCAN+rVV10": 1.07, "HSE06+rVV10": 1.47, "rev-vdW-DF2": 1.57, "RPBE": 1.97}}, "agreement": {"barrier_from_above": "The 4 functionals span 0.84 eV (40% of r²SCAN+rVV10's value), and agree on the sign.", "binding_energy": "The 4 functionals span 0.66 eV (30% of r²SCAN+rVV10's value), and agree on the sign.", "top_over_the_free_atom": "The 4 functionals span 1.34 eV (1031% of r²SCAN+rVV10's value), and differ in sign."}, "rates": {"about": "log₁₀ of the passages a second of an atom at the upper landing, by Arrhenius's law with an assumed, and not calculated, attempt frequency of 10¹³ per second. It leaves out getting away on the far side, and the atom's leaving by easier ways.", "at_100_C": {"r²SCAN+rVV10": -15.4, "HSE06+rVV10": -26.0, "rev-vdW-DF2": -20.1, "RPBE": -26.7, "spread_in_decades": 11.3}, "at_400_C": {"r²SCAN+rVV10": -2.7, "HSE06+rVV10": -8.6, "rev-vdW-DF2": -5.3, "RPBE": -9.0, "spread_in_decades": 6.3}}, "landing_from_above": {"height_A": 1.64, "nearest_neighbours_A": {"C": [1.89, 2.05, 2.05]}, "guest_hirshfeld_moment_muB": 0.64, "guest_bader_charge_e": 0.56, "largest_move_of_a_sheet_atom_A": 0.08, "cell_moment_muB": {"r²SCAN+rVV10": 0.99, "HSE06+rVV10": 1.0, "rev-vdW-DF2": 0.91, "RPBE": 0.94}, "work_function_of_the_upper_face_eV": 4.3}, "top_of_the_path": {"height_A": -0.01, "nearest_neighbours_A": {"C": [1.73, 1.74, 1.78, 1.87, 1.87]}, "guest_hirshfeld_moment_muB": 0.22, "guest_bader_charge_e": 0.6, "sheet_bonds_opened": ["C–C from 1.52 to 2.34 Å", "C–C from 1.52 to 2.33 Å"], "largest_move_of_a_sheet_atom_A": 0.49, "cell_moment_muB": {"r²SCAN+rVV10": 1.0, "HSE06+rVV10": 0.0, "rev-vdW-DF2": 0.82, "RPBE": 0.94}, "about_the_moments": "On the finer k-mesh r²SCAN+rVV10 gives the cell 1.27 μB, so these moments, and the splitting of any levels, come partly from the coarser one.", "work_function_of_the_upper_face_eV": 4.51, "energy_of_bending_the_sheet_alone_eV": 5.53}, "path": {"about": "From above to below, in r²SCAN+rVV10, without the finer mesh. Energies count from the landing from above, and the images' include the smearing's entropy.", "steps": [{"minimum_eV": 0.0, "height_A": 1.64, "nearest_neighbours_A": {"C": [1.89, 2.05, 2.05]}}, {"hop": "climbed", "top_eV": 2.07, "images_height_A": [1.64, 1.3, 0.79, -0.01, -0.66, -1.11, -1.45, -1.64], "images_eV": [0.0, 0.29, 1.74, 2.07, 1.85, 1.01, 0.1, 0.0], "images_cell_moment_muB": [1.0, 1.0, 1.0, 1.0, 1.0, 2.0, 1.0, 1.0]}, {"minimum_eV": 0.0, "height_A": -1.64, "nearest_neighbours_A": {"C": [1.89, 2.05, 2.05]}}], "crosses_this_far_from_the_axis_A": 1.4}, "structures": {"about": "Cartesian positions in Å, from r²SCAN+rVV10, of the guest and of 24 of the sheet's atoms about its way.", "cell": [[14.728, 0.0, 0.0], [-7.364, 12.755, 0.0], [0.0, 0.0, 14.0]], "empty": ["C -1.27 3.60 0.00", "C -0.17 2.70 0.00", "C 2.36 -2.65 0.00", "C 3.62 -3.43 0.00", "C 2.42 -1.20 0.00", "C 2.42 1.20 0.00", "C 3.75 0.69 0.00", "C 1.12 3.37 0.00", "C 2.36 2.65 0.00", "C 3.75 -0.70 0.00", "C -3.47 0.72 0.00", "C -2.48 -2.90 0.00", "C -1.27 -3.59 0.00", "C -3.48 -0.72 0.00", "C -2.25 -1.50 0.00", "C -2.25 1.50 0.00", "C -2.48 2.90 0.00", "C 1.16 -4.84 0.00", "C -0.17 -2.70 0.00", "C 1.12 -3.37 0.00", "C 0.00 0.00 0.00", "C 1.49 0.00 0.00", "C -0.74 1.29 0.00", "C -0.74 -1.29 0.00"], "landing_from_above": ["Ni 0.38 -0.66 1.65", "C -1.28 3.61 -0.05", "C -0.18 2.71 -0.05", "C 2.37 -2.66 -0.03", "C 3.62 -3.43 -0.03", "C 2.44 -1.22 0.00", "C 2.44 1.21 0.05", "C 3.75 0.69 0.05", "C 1.12 3.38 -0.01", "C 2.36 2.66 0.03", "C 3.75 -0.70 0.03", "C -3.48 0.72 -0.01", "C -2.48 -2.90 0.05", "C -1.27 -3.60 0.03", "C -3.48 -0.72 0.02", "C -2.27 -1.51 0.05", "C -2.26 1.51 -0.05", "C -2.48 2.91 -0.05", "C 1.16 -4.85 -0.03", "C -0.16 -2.72 0.00", "C 1.12 -3.39 -0.03", "C -0.02 0.04 -0.06", "C 1.49 0.00 0.06", "C -0.76 1.32 -0.06", "C -0.75 -1.29 0.06"], "top_of_the_path": ["Ni 0.68 -1.18 -0.01", "C -1.31 3.68 -0.05", "C -0.22 2.83 -0.06", "C 2.52 -2.92 0.06", "C 3.74 -3.59 0.06", "C 2.52 -1.53 0.03", "C 2.39 1.29 -0.03", "C 3.68 0.63 -0.01", "C 1.11 3.44 -0.04", "C 2.36 2.74 -0.03", "C 3.70 -0.79 0.01", "C -3.53 0.76 -0.04", "C -2.39 -2.87 0.00", "C -1.17 -3.60 0.02", "C -3.55 -0.67 -0.03", "C -2.32 -1.42 -0.02", "C -2.34 1.61 -0.06", "C -2.53 2.98 -0.05", "C 1.23 -5.03 0.06", "C 0.07 -2.95 0.03", "C 1.27 -3.64 0.06", "C -0.20 0.36 -0.04", "C 1.28 0.45 -0.03", "C -0.88 1.54 -0.06", "C -1.03 -0.89 -0.03"]}, "run_times": ["relaxation with r²SCAN+rVV10 in our DFT code (2 atoms): 4 s on 8 vCPUs (AMD EPYC).", "starting structures, relaxed by the learned potential PET-MAD-S 1.6 (70 atoms): 69 s on 4 vCPUs (AMD EPYC).", "r²SCAN+rVV10 relaxations in our DFT code, with searches for lower electronic states, 9 runs (70 to 71 atoms): 52 to 508 s each on 16 vCPUs (AMD EPYC, Intel Xeon).", "a search for resting places and paths, by the learned potential PET-MAD-S 1.6 (71 atoms): 613 s on 8 vCPUs (AMD EPYC).", "r²SCAN+rVV10 climbing elastic band in our DFT code, with a search for lower electronic states at its top (71 atoms): 1,447 s on 16 vCPUs (AMD EPYC).", "single points in our DFT code, with searches for lower electronic states, by r²SCAN+rVV10, rev-vdW-DF2, RPBE, 4 runs (1 to 71 atoms): 107 to 611 s each on 16 vCPUs (AMD EPYC).", "HSE06+rVV10 single point in our DFT code, started from r²SCAN+rVV10's, with searches for lower electronic states, 4 runs (1 to 71 atoms): 22 to 50 s each on one H200.", "single points in our DFT code, with searches for lower electronic states, by r²SCAN+rVV10 (70 atoms): 160 s on 16 vCPUs (AMD EPYC).", "r²SCAN+rVV10 relaxation of the solid metal in our DFT code (1 atoms): 8 s on 8 vCPUs (AMD EPYC)."]}